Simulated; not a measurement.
{"formula": "Sr6ZnIr2O12", "space_group": "C2/m", "property": "refractive index and optical absorption", "method": {"name": "r²SCAN by independent particles, moved to HSE06's gap, without excitons, local fields, phonons or spin–orbit coupling", "program": "dft"}, "notes": ["The remaining notes are on the crystal's structure and ground state.", "The magnetic orders were compared without spin–orbit coupling, which is strong on Ir, and can change which is lowest.", "r²SCAN can choose the wrong magnetic order, or give one to a crystal that really has none."], "caution": "Some of these results are doubtful; see the notes after them.", "values": {"refractive_index_at_589_nm": null, "onset_of_direct_absorption_at_1_per_μm_eV": null}, "structure": {"cell": {"a": 16.703, "b": 5.559, "c": 6.887, "beta": 113.81}, "sites": [["Sr", "4i", 0.1111, 0, 0.7076], ["Sr", "4i", 0.207, 0, 0.293], ["Sr", "4i", 0.452, 0, 0.7134], ["Zn", "2a", 0, 0, 0], ["Ir", "4i", 0.3319, 0, 0.0006], ["O", "4e", 0.25, 0.25, 0], ["O", "4i", 0.0551, 0, 0.3285], ["O", "4i", 0.2801, 0, 0.6794], ["O", "4i", 0.387, 0, 0.3202], ["O", "8j", 0.0873, 0.2597, 0.001]], "relaxed_in": "r²SCAN", "starting_structure": "a guess, made by putting other elements into another crystal's structure, and relaxing or resizing it with learned potentials"}, "ground_state": {"method": "r²SCAN", "program": "dft", "energy_above_hull_meV_per_atom": 4, "magnetic_order": "antiferromagnetic"}, "notes_on_the_results": {"notes": ["The DFT code lacked the memory to interpolate this spectrum, and summed it over its coarse mesh of k-points alone, so its values can be far off.", "The DFT code lacked the memory to interpolate between k-points, and summed over this coarse mesh's own, so these values can be far off. So none of the figures in these notes is given as a value.", "Optical spectrum by independent particles, in the DFT code with r²SCAN, without excitons, local fields, phonons or spin–orbit coupling. Every transition is moved up by 0.69 eV, which makes the least direct gap 0.86 eV, as in HSE06. That is also its band gap, to within 0.02 eV.", "The transition across r²SCAN's least direct gap is forbidden or nearly so: its Kane energy 2|p|²/m is under 0.01 eV. No transition at that point up to 3.0 eV higher has a mean Kane energy of 1 eV. But absorption is strong just above that gap, from transitions at other k-points, so this one doesn't describe the edge, which is given no Kane energy.", "Averaged over polarisations, absorption reaches 1 per μm (10⁴ cm⁻¹) at 0.87 eV, which is 0.02 eV above the band gap of 0.84 eV, and 10 per μm at 0.93 eV. At 589 nm (2.10 eV) it is 4.9 per μm.", "Some polarisation reaches 1 per μm at 0.86 eV, and at 1.12 eV all of them do, a spread of 0.26 eV. The first polarisation lies at 8° from b and the last at 43° from c, 88° apart.", "Up to 8 eV, the mean ε₂ has 5 peaks, of which the lowest in energy and the most prominent are 15 at 1.4 eV, 2.5 at 2.6 eV, 2.5 at 3.7 eV and 4.3 at 6.4 eV.", "With the ions held, the mean permittivity is 9.63 in the static limit, for a long-wave index of 3.10 and a birefringence of 1.536. At 589 nm the mean refractive index is 1.64 (0.81 at 18° from b, 1.44 at 18° from a and 2.34 perpendicular to the ab plane), with a birefringence of 1.537. That photon's energy lies above the direct gap, so the index there is the real part of a complex one, and can change fast with the wavelength. The mean index rises by 0.2444 from 656 to 486 nm, for an Abbe number of 2.7, which doesn't count, since the crystal absorbs at or near those wavelengths.", "Sunlight (AM1.5G) offers 52.4 mA/cm² above the band gap of 0.84 eV, of which a film 500 nm thick on a mirror, with no reflection at its front, absorbs 52.1. With only the radiative loss of a perfect absorber with that gap, the film's efficiency would be 26.8%.", "The shift exceeds the gap that it corrects, so the strength of the absorption near the edge is uncertain. In a magnet one shift for all transitions is crude, and those within an ion's own shell, which colour many such crystals, are missing. Its magnetic order, with its orbitals, has less symmetry than the given structure, and so adds to any difference between polarisations. Domains, or warmth, would average that part out. If p, d or f levels of Ir form a band edge, spin–orbit coupling mixes them, which can brighten a weak or forbidden transition, though not one that parity forbids, and can shrink the spread between polarisations.", "HSE06 can hold up moments and open a false gap in a compound of a 4d or 5d metal that is really a metal, as many ruthenates and molybdates are.", "The remaining notes are on the crystal's structure and ground state.", "In its magnetic order, a distortion strains the crystal by up to 0.3% and shifts atoms by up to 0.04 Å, which is averaged out in the structure that is given.", "The ground state's band edges weren't searched for again with spin–orbit coupling, so its gap with that may be too wide.", "Without a U, the gap in r²SCAN of a compound with moments on an open d shell can be several times too narrow.", "By the formula's charges, its Ir has four 5d electrons, and in an octahedron spin–orbit coupling usually leaves such an ion with no moment (J = 0). So the real crystal may well have no moments on Ir, and no order of them. In our tests K₂OsBr₆ and Ba₂YIrO₆ kept their moments even with the coupling, though both are really non-magnetic (Warzanowski et al., doi:10.1103/PhysRevB.108.125120, 2023; and Hammerath et al., arXiv:1707.06027, 2017)."], "on_the_method": {"known_error": "Our tests don't cover a spectrum that fails its checks."}}, "run_times": {"this_property": ["HSE06 single point with band energies, 2 runs (84 atoms, 4 k-points, spin-polarised): 2.4 min (bands at 3 k-points) and 5.5 min (bands at 7 k-points) on 32 vCPUs (AMD EPYC).", "PBEsol+U single point, 7 runs (84 atoms, 4 k-points, spin-polarised): 17 to 38 s each on 16 vCPUs, summing to 3.1 min.", "PBEsol+U search for the lowest filling of the orbitals (84 atoms, 4 k-points, spin-polarised, light settings): 5.3 min on 16 vCPUs (AMD EPYC).", "HSE06 single point with band energies (84 atoms, 4 k-points, bands at 3 k-points, spin-polarised): 56 min on 32 vCPUs (AMD EPYC).", "r²SCAN single point with independent-particle optics, 2 runs (84 atoms, 72 k-points, spin-polarised): 7.4 min (1 k-point for the optics, 255 empty bands) and 44 min (409 empty bands) on 32 vCPUs (AMD EPYC).", "Together these used 64 vCPU-hours."]}}